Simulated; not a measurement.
{"formula": "As2SeS2", "space_group": "P2_1/c", "property": "self-trapping of a carrier as a small polaron", "of": {"carrier": "electron"}, "method": {"name": "r²SCAN+rVV10 supercell at one k-point, searched from several distortions in PBEsol, with the carrier's self-interaction avoided by taking its energy from an orbital of the distorted, neutral cell and its forces from a run with a twentieth of it", "program": "VASP 6.6.1, with our DFT code for the permittivities", "known_error": "In 34 cases in oxides and halides, of which only three were free holes, it agreed with measurement on whether a carrier traps itself."}, "notes": ["A starting distortion around a single atom was calculated for As, and for no other element.", "Only a few of the crystal's bonds and sites were distorted, so a trap elsewhere isn't ruled out.", "The remaining notes are on the crystal's structure and ground state.", "The gap in r²SCAN+rVV10 is typically 20 to 30% too narrow, by our tests."], "caution": "The crystal's structure or ground state is in some doubt; see the notes after the results.", "structure": {"cell": {"a": 4.483, "b": 9.459, "c": 11.922, "beta": 107.48}, "sites": [["As", "4e", 0.053, 0.1288, 0.2786], ["As", "4e", 0.288, 0.673, 0.9832], ["Se", "4e", 0.1803, 0.0825, 0.6633], ["S", "4e", 0.0603, 0.7044, 0.5987], ["S", "4e", 0.3688, 0.6313, 0.3831]], "relaxed_in": "r²SCAN+rVV10", "starting_structure": "a calculated one from the Materials Project"}, "values": {"trapping_energy_eV": 0.0}, "ground_state": {"method": "r²SCAN+rVV10", "program": "our DFT code", "energy_above_hull_meV_per_atom": 20, "magnetic_order": "none"}, "notes_on_the_results": {"notes": ["The supercell has 60 atoms, and its images lie 9.5 Å apart. In that cell, at one mean-value k-point, away from Γ, VASP relaxed three starting distortions with PBEsol, in which none bound the electron, and then the likeliest of them with r²SCAN+rVV10. In r²SCAN+rVV10, at that k-point, the undistorted cell's lowest empty orbital is 51% on As, 30% on Se and 19% on S, counting only what lies within spheres about the atoms, which would miss much of it if it is s-like.", "No self-trapped electron was found. From the likeliest starting structure it spread too far to count as localised in both functionals, even when the forces that it exerts on the atoms were artificially increased. So the trapping energy is given as 0. A large polaron, wider than the cell, isn't ruled out.", "The remaining notes are on the crystal's structure and ground state.", "The crystal's relaxation moved far from the starting structure.", "The crystal lies 20 meV per atom above another structure of this formula, one from our own calculations in space group P2_1/c too but with its atoms arranged differently."]}, "run_times": {"this_property": ["Our DFT code, r²SCAN single point (20 atoms, 20 k-points): 13 s on 4 vCPUs (AMD EPYC).", "Our DFT code, r²SCAN single point (20 atoms, 84 k-points): 14 s on 16 vCPUs (AMD EPYC).", "Our DFT code, r²SCAN single point with band energies, 2 runs (20 atoms, 20 k-points): 9 s (bands at 19 k-points) and 15 s (bands at 63 k-points) on 16 vCPUs (AMD EPYC).", "Our DFT code, r²SCAN DFPT Γ-point phonons, permittivity and Born charges with their ground state (20 atoms, 48 k-points, further k-points of its own for the field's response): 2.5 min on 16 vCPUs (AMD EPYC)."]}}